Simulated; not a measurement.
{"formula": "Sn2TeSe6", "space_group": "C2/m", "property": "point defect", "of": {"defect": "interstitial Te"}, "method": {"name": "r²SCAN+rVV10 supercell at one k-point, searched from several starting structures in PBEsol, corrected for its size, and set against HSE06's band edges", "program": "VASP 6.6.1, with our DFT code for the band edges and the permittivity, and pydefect 0.10.1 for the correction"}, "notes": ["Charges from +4 to +2 were calculated, in a supercell of 54 atoms whose images lie 11.6 Å apart. There, at one mean-value k-point, away from Γ, VASP relaxed 25 defect structures with PBEsol, and then, with r²SCAN+rVV10, the best at each charge that the defect held. A relaxation stops, often at its first step in the second functional, once it is predicted to gain under 4 meV more in the first or 8 meV in the second, and that gain is counted. One that runs out of steps may have up to 50 meV left. The size correction (after Kumagai and Oba) uses a static permittivity of 9 to 66 by axis.", "Each charge's spin was chosen at a k-point that splits degenerate levels, and in PBEsol unless another came close there, so a higher one may be the true one. Only its likeliest places were calculated, so a lower one may have been missed. Only the nearest neighbours are listed, so longer bonds may be left out."], "caution": "Some of these results are doubtful; see the notes after them.", "structure": {"cell": {"a": 16.674, "b": 3.864, "c": 7.734, "beta": 103.06}, "sites": [["Sn", "4i", 0.3327, 0, 0.6649], ["Te", "2a", 0, 0, 0], ["Se", "4i", 0.1725, 0, 0.0898], ["Se", "4i", 0.166, 0, 0.5824], ["Se", "4i", 0.5002, 0, 0.7376]], "relaxed_in": "r²SCAN+rVV10", "starting_structure": "a calculated one from the Alexandria database"}, "values": {"host_band_gap_eV": 0.59, "stable_charges": [4, 2], "further_charges_may_be_stable": true, "transition_levels": [{"charges": "+4/+2", "above_valence_band_eV": null, "below_conduction_band_eV": null}], "formation_energy_with_fermi_level_at_valence_band_top_eV": {"+4": null, "+3": 0.21, "+2": 0.27}, "formation_energy_with_fermi_level_in_mid_gap_eV": null, "growth_for_these_energies": {"favours_the_defect": "most", "chemical_potentials_from_elements_at_0_K_eV": {"Te": -0.03}, "in_equilibrium_with": ["the phases into which the crystal would decompose, in its place", "solid TeSe₂ from the Materials Project", "solid Te₂Se from our own calculations"]}, "opposite_growth": {"chemical_potentials_from_elements_at_0_K_eV": {"Te": -0.04}, "in_equilibrium_with": ["the phases into which the crystal would decompose, in its place", "elemental Se", "solid TeSe₂ from the Materials Project"], "adds_to_formation_energy_eV": 0.02}}, "ground_state": {"method": "r²SCAN+rVV10", "program": "our DFT code", "energy_above_hull_meV_per_atom": 8, "magnetic_order": "none"}, "notes_on_the_results": {"notes": ["Aligned by the mean electrostatic potential, HSE06's valence-band top lies 0.12 eV below r²SCAN+rVV10's, and its conduction-band bottom 0.16 eV above r²SCAN+rVV10's, whose gap is 0.31 eV with the supercell's settings. These values leave out spin–orbit coupling, which hardly changes the ground state's gap. Unless it is said below, a deep level stays put while those edges move, so its depth changes by that edge's shift.", "At a charge of +4, it has 6 Se at 2.70 to 2.79 Å. At a charge of +2, it has 6 Se at 2.74 to 2.87 Å, and one Sn atom has moved 3.8 Å away from it.", "These energies put the crystal 8 meV per atom above its competing phases of other formulas, which is within the functional's error, so it is taken as level with them, which narrows the chemical potentials' range or fixes them. From its element at 0 K, whatever else that would form, it costs 0.02 eV less.", "No run was made at a negative charge, since the search stops where PBEsol shows no level of the defect's own for more electrons, so such a state isn't ruled out. That near the valence-band top, and at so high a charge, (+4/+2) may not lie in the gap at all, given the error of the correction for the cell's size. The search stops at a charge of +4, though the defect has more electrons to lose. So a level may be missing, and the formation energy too high where the Fermi level is low. At charges of +4 and +2, eight of the structures began with this Te exchanged with a nearby Sn. Low-lying results were relaxed at neighbouring charges too. The promising ones were relaxed with r²SCAN+rVV10 too, and were to count only where they lay over 0.05 eV below the best other structure. In VASP's runs with r²SCAN+rVV10, those led to a lower structure than the rest of the search did, by 0.08 eV at +3 and 0.39 eV at +2. At +3 and +2 this Te has taken the place of one Sn, and lies 0.15 to 0.17 Å from that site. So the defect is there really Te on Sn's site, with an interstitial Sn 3.95 to 3.98 Å away. At +2 that Sn has 6 Se at 2.79 to 2.83 Å. No barrier between the forms was calculated, so a higher one may persist, with other levels. With a shallow or a trapped carrier, the defect keeps the form that it has at the charge which binds that carrier. Not every stable charge has that form, and a level between two forms holds only in equilibrium, since the atoms have to change places. At +4 a structure with this Te on Sn's site and one with it as an ordinary interstitial are about equally low, so which of them the defect takes is uncertain. At +3 a structure with this Te on Sn's site and one with it as an ordinary interstitial are about equally low, so which of them the defect takes is uncertain. Once this Te has the site of one Sn, and that atom lies about 4.2 Å away or more, the two are taken as separate defects, and aren't counted here. Those may together cost less.", "Where this defect's charge is +3, an atom has left its site, or a carrier lies some way off, so the defect has no clear centre. The size correction's point charge is then put at whichever of several places, among the defect's parts, makes the correction largest. One point charge describes so extended a defect only roughly, so that energy and its levels are less sure.", "No charge more negative than +2 was calculated. The defect may rearrange again to take more carriers, so which of those are stable isn't known.", "These numbers aren't settled, and are only for information. With the Fermi level at the valence-band top, the formation energy came out at 0.83 eV at a charge of +1 and 1.42 eV at 0. Counted from the valence-band top, the runs put the level (+2/+1) at 0.57 eV and the level (+1/0) at 0.58 eV.", "With the Fermi level near enough to the valence-band top its energy may be below zero, and if so it would form until it had pushed the Fermi level back.", "At one or more charges, the potentials at the distant atoms, on which the correction for the supercell's size is aligned, disagree among themselves. So that correction is unusually uncertain there, and the values that it's likeliest to spoil aren't given.", "The remaining notes are on the crystal's structure and ground state.", "In r²SCAN+rVV10, a gap as narrow as this crystal's is often half the real one, or less."], "on_the_method": {"known_error": "This sort of defect wasn't checked systematically, but donors' levels deeper than 0.1 eV were 0.4 eV from measured ones on average, and anion vacancies' 0.6 eV; formation energies were 0.5 eV off for Schottky and Frenkel pairs, nearly all in halides, and a like calculation of neutral oxygen vacancies was 0.8 eV off."}}, "run_times": {"this_property": ["Our DFT code, r²SCAN single point, 2 runs (9 atoms): 8 s (36 k-points) and 15 s (160 k-points) on 4 vCPUs (AMD EPYC).", "Our DFT code, r²SCAN single point with band energies (9 atoms, 96 k-points, bands at 170 k-points): 19 s on 16 vCPUs (AMD EPYC).", "Our DFT code, r²SCAN single point with band energies (9 atoms, 96 k-points, bands at 53 k-points): 19 s on 4 vCPUs (AMD EPYC).", "Our DFT code, HSE06 single point with band energies (9 atoms, 80 k-points, bands at 6 k-points): 4.0 min on 16 vCPUs (Intel Xeon).", "Our DFT code, r²SCAN single point with band energies (9 atoms, 96 k-points, bands at 4 k-points): 20 s on 4 vCPUs (Intel Xeon).", "Our DFT code, r²SCAN DFPT Γ-point phonons, permittivity and Born charges with their ground state (9 atoms, 96 k-points, 288-point k-mesh for the density and further k-points of its own for the field's response): 4.3 min on 16 vCPUs (Intel Xeon).", "pydefect, finite-size charge corrections, 34 runs: 2 to 4 s each on 4 vCPUs, summing to 89 s.", "Its runs, timed or not, include those on the perfect crystal, and any on an element, but not those behind its hull of competing phases."]}}